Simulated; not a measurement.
{"formula": "Cu6TaNbTe8", "space_group": "P-4m2", "property": "effective masses", "method": {"name": "r²SCAN+rVV10 without spin–orbit coupling or phonons, as the bare bands' conductivity masses, averaged over each edge's carriers at 300 K", "program": "The DFT code and BoltzTraP2 26.3.1", "known_error": "In our tests against HSE06 with spin–orbit coupling, r²SCAN's mean masses were 8% off for the electrons of 12 semiconductors and 13% off for the holes of nine, which were mostly too light."}, "notes": ["A carrier's mass is the harmonic mean over directions.", "The distance to the next band is the least at one k-point, among the states within 0.1 eV of the edge.", "Spin–orbit coupling on its heavy atoms can change the masses markedly.", "Spin–orbit coupling splits a degenerate valence top, and can make the holes' density-of-states mass lighter.", "The calculated cell is nearly 8 copies of a smaller one. That folds the bands, so the next band can be the same one, brought from another wavevector.", "The remaining notes are on the crystal's structure and ground state.", "r²SCAN+rVV10 puts Cu's and Ag's filled d levels too high, so such a compound's gap is typically 0.6 to 1.1 eV too narrow, and can close."], "values": {"electron_mass_mₑ": 1.1, "electron_masses_by_direction_mₑ": {"in the ab plane": 1.1, "along c": 0.91}, "electron_density_of_states_mass_mₑ": 1.2, "effective_density_of_conduction_states_at_300_K_per_cm3": 3.2e+19, "distance_to_the_next_conduction_band_eV": 0.07, "hole_mass_mₑ": 0.56, "hole_density_of_states_mass_mₑ": 1.2, "effective_density_of_valence_states_at_300_K_per_cm3": 3.2e+19, "distance_to_the_next_valence_band_eV": 0.0}, "structure": {"cell": {"a": 8.347, "c": 5.902}, "sites": [["Cu", "1a", 0, 0, 0], ["Cu", "1b", 0.5, 0.5, 0], ["Cu", "4i", 0.2504, 0.2504, 0.5], ["Ta", "1c", 0.5, 0.5, 0.5], ["Nb", "1d", 0, 0, 0.5], ["Te", "4j", 0.2594, 0, 0.2408], ["Te", "4k", 0.2407, 0.5, 0.2405]], "relaxed_in": "r²SCAN+rVV10", "starting_structure": "a calculated one from the Materials Project"}, "ground_state": {"method": "r²SCAN+rVV10", "program": "dft", "energy_above_hull_meV_per_atom": 0, "magnetic_order": "none"}, "notes_on_the_results": {"notes": ["Three bands meet at the valence top, to within 5 meV."]}, "run_times": {"this_property": ["r²SCAN+rVV10 single point with band energies, 6 runs (16 atoms, 24 k-points): from 12 s (bands at 24 k-points) to 1.7 min (bands at 320 k-points) on 16 vCPUs (AMD EPYC), summing to 5.8 min.", "BoltzTraP2, band interpolation and Boltzmann transport (16 atoms, 9 bands, 404 irreducible k-points): 13 s on 4 vCPUs (AMD EPYC).", "Together these used 93 vCPU-minutes."]}}